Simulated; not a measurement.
{"material": "amorphous B₂Si₂O₇ on SiGe", "family": "amorphous insulators on silicon, germanium and other cubic channels", "design": {"channel": "SiGe", "host": "B", "guest": "Si", "share": 0.5, "nitrogen": 0}, "what": "one cell of amorphous B₂Si₂O₇", "formula": "B22O77Si22", "method": "Quenched from the melt with the learned potential PET-MAD, which also gave the vibrations, and relaxed with its cell in r²SCAN (our DFT code). The gap with vibrations is from one snapshot, so its difference from the gap at rest is noisy. A gap is at Γ. It passes over one filled level for every 20 anions, and up to as many empty ones that are spread over fewer than ten atoms. The optical permittivity is from r²SCAN in VASP.", "check_against_measurements": {"summary": "This method failed its check, against internal photoemission from one group on 12 channels and photoemission from seven groups on silicon. Between channels, a change in the insulator's conduction edge over the channel's valence edge was 0.68 eV off (root mean square), where 0.5 was allowed and predicting no change gives 0.70. A change of insulator was 0.69 eV off for electrons, against 0.64, and 0.87 for holes, against 0.92. Without silica, both were about twice as far off as predicting no change. Against internal photoemission, the conduction edges of insulators other than silica lay 0.5 eV too low on silicon, on average, and 0.5 eV too high on germanium. Barriers for holes were 0.7 eV too high on average, and Al₂O₃'s and HfO₂'s on silicon 0.9 to 2.3 eV too high. Nine of the alloy channels weren't compared, SiGe among them. The channel's gap, which the barrier for electrons subtracts, is unchecked, as are the density, the permittivity and the bonds.", "properties": {}}, "caveats": ["By our own rule, a cell is partly crystallised if its cations' strongest Bragg peak is over half a perfect crystal's. Glassy ones have 0.15 to 0.4 of it, and some lie between.", "The hybrid's gaps of these glasses can miss those of real films by about 2 eV either way. Silica's is 9.9 eV against a measured 8.9 (Afanas'ev and Stesmans, 2000)."], "quench_ps": 13.8, "partly_crystallised": false, "density_g_cm3": 1.866, "optical_permittivity_zz": 1.995, "gap_ev": {"r2scan": 6.44, "hse06": 7.516, "dielectric_dependent_pbe0": 10.82, "dielectric_dependent_pbe0_with_vibrations": 10.506}, "cations": {"B": {"anions_around": 2.955, "median_bond_angstrom": 1.366}, "Si": {"anions_around": 4.0, "median_bond_angstrom": 1.619}}, "largest_force_left_ev_angstrom": 0.026, "structure_from_learned_potential": {"lattice_angstrom": [[12.108, 0.0, 0.0], [0.0, 12.108, 0.0], [0.0, 0.0, 12.108]], "sites_fractional": [["O", 0.4923, 0.5865, 0.211], ["O", 0.8681, 0.5268, 0.355], ["O", 0.1932, 0.1995, 0.4441], ["O", 0.4548, 0.0645, 0.9547], ["B", 0.8548, 0.2681, 0.4073], ["O", 0.1367, 0.3999, 0.9853], ["B", 0.1999, 0.1688, 0.7961], ["O", 0.8236, 0.4016, 0.7989], ["B", 0.5805, 0.6807, 0.7996], ["O", 0.2209, 0.8212, 0.9875], ["O", 0.6469, 0.5942, 0.4887], ["O", 0.874, 0.9232, 0.0823], ["Si", 0.524, 0.306, 0.7509], ["O", 0.7991, 0.7742, 0.9375], ["B", 0.3578, 0.1914, 0.7066], ["O", 0.14, 0.0729, 0.7936], ["B", 0.3253, 0.7717, 0.7401], ["B", 0.6084, 0.7996, 0.0987], ["B", 0.0457, 0.8345, 0.6294], ["B", 0.1355, 0.0028, 0.7041], ["Si", 0.7066, 0.7087, 0.5198], ["O", 0.2064, 0.1019, 0.2411], ["Si", 0.9448, 0.2734, 0.6064], ["Si", 0.2707, 0.1615, 0.3408], ["O", 0.0599, 0.521, 0.3103], ["B", 0.4537, 0.9091, 0.1712], ["Si", 0.8744, 0.0391, 0.1524], ["O", 0.0437, 0.8627, 0.5203], ["B", 0.9751, 0.5445, 0.3853], ["O", 0.1126, 0.1947, 0.0663], ["O", 0.488, 0.0108, 0.1377], ["Si", 0.74, 0.1204, 0.9734], ["O", 0.869, 0.4475, 0.1523], ["O", 0.0793, 0.9039, 0.7129], ["O", 0.488, 0.374, 0.2007], ["O", 0.1214, 0.3362, 0.2374], ["Si", 0.768, 0.2829, 0.77], ["B", 0.5124, 0.5147, 0.6966], ["O", 0.3128, 0.7008, 0.255], ["O", 0.6881, 0.7449, 0.6476], ["O", 0.1689, 0.6125, 0.9402], ["O", 0.6549, 0.807, 0.4453], ["Si", 0.7788, 0.8943, 0.9925], ["Si", 0.9316, 0.4624, 0.7471], ["O", 0.7906, 0.027, 0.2564], ["O", 0.5743, 0.7963, 0.79], ["O", 0.498, 0.4353, 0.7752], ["O", 0.354, 0.8951, 0.2225], ["O", 0.2482, 0.2123, 0.6998], ["O", 0.5897, 0.9137, 0.6261], ["O", 0.8883, 0.5587, 0.6659], ["B", 0.3914, 0.977, 0.4474], ["Si", 0.2672, 0.6996, 0.9559], ["O", 0.846, 0.2212, 0.6807], ["O", 0.0625, 0.0332, 0.4262], ["O", 0.5101, 0.2332, 0.8642], ["O", 0.5231, 0.4724, 0.3966], ["O", 0.8932, 0.9388, 0.4258], ["O", 0.6607, 0.8897, 0.0572], ["O", 0.3439, 0.0649, 0.3984], ["Si", 0.8092, 0.0362, 0.388], ["Si", 0.3537, 0.3549, 0.1935], ["O", 0.3311, 0.8858, 0.7176], ["O", 0.6998, 0.0199, 0.4614], ["Si", 0.8052, 0.4434, 0.2688], ["O", 0.0094, 0.587, 0.4823], ["B", 0.8879, 0.5215, 0.0698], ["O", 0.8032, 0.5627, 0.0076], ["O", 0.5128, 0.8134, 0.1551], ["O", 0.5193, 0.623, 0.7251], ["O", 0.1814, 0.8233, 0.1783], ["O", 0.6232, 0.1173, 0.0381], ["O", 0.0116, 0.509, 0.8404], ["O", 0.6505, 0.6968, 0.08], ["O", 0.8118, 0.3185, 0.3164], ["O", 0.2208, 0.2281, 0.8892], ["B", 0.0924, 0.4272, 0.2699], ["Si", 0.7269, 0.6651, 0.9738], ["B", 0.5613, 0.5196, 0.4912], ["Si", 0.6118, 0.9254, 0.4919], ["O", 0.9005, 0.3289, 0.4912], ["O", 0.3086, 0.301, 0.0784], ["O", 0.3876, 0.1077, 0.7793], ["B", 0.3304, 0.8469, 0.6076], ["Si", 0.5476, 0.4768, 0.2642], ["O", 0.334, 0.2696, 0.2954], ["B", 0.1818, 0.8777, 0.0773], ["O", 0.7531, 0.216, 0.8834], ["O", 0.7642, 0.0009, 0.9122], ["B", 0.5247, 0.0629, 0.0438], ["O", 0.8548, 0.1571, 0.4192], ["O", 0.6796, 0.4788, 0.2484], ["O", 0.3362, 0.8989, 0.51], ["B", 0.453, 0.1346, 0.867], ["Si", 0.1175, 0.0877, 0.1444], ["O", 0.6451, 0.6285, 0.8748], ["B", 0.0008, 0.9447, 0.4566], ["O", 0.9962, 0.066, 0.1961], ["O", 0.35, 0.6478, 0.049], ["Si", 0.0803, 0.5158, 0.9537], ["O", 0.0311, 0.1772, 0.5866], ["O", 0.3204, 0.7328, 0.6302], ["O", 0.9944, 0.5506, 0.0499], ["O", 0.5013, 0.9622, 0.4302], ["Si", 0.9375, 0.6469, 0.579], ["O", 0.1493, 0.9833, 0.0656], ["O", 0.6501, 0.297, 0.7099], ["O", 0.181, 0.0322, 0.6045], ["B", 0.6167, 0.8231, 0.6884], ["O", 0.8324, 0.1356, 0.0692], ["Si", 0.3641, 0.6043, 0.1771], ["B", 0.284, 0.8048, 0.2219], ["O", 0.3263, 0.7154, 0.836], ["O", 0.0008, 0.3727, 0.6755], ["O", 0.305, 0.4834, 0.1988], ["Si", 0.1944, 0.2818, 0.0085], ["O", 0.4375, 0.2564, 0.6604], ["O", 0.0103, 0.7304, 0.6548], ["O", 0.5166, 0.4836, 0.5881], ["O", 0.8382, 0.7024, 0.5092], ["Si", 0.1226, 0.113, 0.5156]]}, "structure_after_r2scan": {"lattice_angstrom": [[12.806, -0.358, -0.431], [-0.358, 12.179, 0.287], [-0.431, 0.287, 11.943]], "sites_fractional": [["O", 0.4941, 0.5813, 0.1936], ["O", 0.8467, 0.5307, 0.3435], ["O", 0.1962, 0.1916, 0.4437], ["O", 0.49, 0.0638, 0.9888], ["B", 0.8375, 0.2756, 0.4136], ["O", 0.1134, 0.3902, 0.9757], ["B", 0.2025, 0.168, 0.7997], ["O", 0.8225, 0.4009, 0.7817], ["B", 0.5862, 0.6696, 0.789], ["O", 0.209, 0.8177, 0.9931], ["O", 0.6459, 0.5971, 0.4725], ["O", 0.8572, 0.9162, 0.1002], ["Si", 0.5505, 0.2866, 0.7519], ["O", 0.8, 0.778, 0.9364], ["B", 0.3678, 0.1868, 0.736], ["O", 0.1425, 0.0702, 0.7989], ["B", 0.2934, 0.7838, 0.7413], ["B", 0.6189, 0.7871, 0.0866], ["B", 0.0371, 0.8402, 0.6289], ["B", 0.1282, 0.0039, 0.7091], ["Si", 0.6999, 0.7142, 0.5064], ["O", 0.208, 0.0913, 0.2506], ["Si", 0.9517, 0.2887, 0.6055], ["Si", 0.2706, 0.1627, 0.3463], ["O", 0.0281, 0.5031, 0.3228], ["B", 0.4965, 0.8965, 0.1742], ["Si", 0.8881, 0.0333, 0.1592], ["O", 0.0268, 0.8832, 0.5214], ["B", 0.9496, 0.5439, 0.3811], ["O", 0.1138, 0.1837, 0.0681], ["O", 0.554, 0.9944, 0.1634], ["Si", 0.7683, 0.1181, 0.9732], ["O", 0.8475, 0.4389, 0.1505], ["O", 0.0794, 0.8999, 0.7182], ["O", 0.4716, 0.3702, 0.1935], ["O", 0.0966, 0.3387, 0.2386], ["Si", 0.7799, 0.2758, 0.7583], ["B", 0.5349, 0.4992, 0.6896], ["O", 0.3456, 0.7011, 0.2558], ["O", 0.6856, 0.7407, 0.6361], ["O", 0.1538, 0.607, 0.9633], ["O", 0.6409, 0.81, 0.4315], ["Si", 0.7778, 0.8924, 0.9909], ["Si", 0.9241, 0.4725, 0.7397], ["O", 0.8135, 0.0427, 0.2614], ["O", 0.5796, 0.7836, 0.7733], ["O", 0.5391, 0.4165, 0.7704], ["O", 0.3976, 0.892, 0.2102], ["O", 0.265, 0.2016, 0.7114], ["O", 0.6033, 0.9117, 0.6136], ["O", 0.8766, 0.5643, 0.6522], ["B", 0.3908, 0.9893, 0.4502], ["Si", 0.2477, 0.6999, 0.9605], ["O", 0.86, 0.2251, 0.6769], ["O", 0.0239, 0.0633, 0.4368], ["O", 0.5505, 0.2186, 0.8732], ["O", 0.5297, 0.4637, 0.3856], ["O", 0.8669, 0.9564, 0.4595], ["O", 0.6579, 0.8781, 0.0292], ["O", 0.3627, 0.0865, 0.4008], ["Si", 0.7953, 0.0476, 0.3925], ["Si", 0.3431, 0.3609, 0.1903], ["O", 0.3391, 0.891, 0.7245], ["O", 0.6771, 0.0223, 0.4267], ["Si", 0.784, 0.4418, 0.2611], ["O", 0.984, 0.6023, 0.4708], ["B", 0.8816, 0.5113, 0.0688], ["O", 0.8121, 0.5701, 0.0028], ["O", 0.536, 0.7983, 0.1494], ["O", 0.525, 0.6057, 0.7169], ["O", 0.2223, 0.8305, 0.1902], ["O", 0.6675, 0.1085, 0.0481], ["O", 0.9961, 0.523, 0.8409], ["O", 0.6634, 0.6886, 0.0765], ["O", 0.7851, 0.3203, 0.3218], ["O", 0.2039, 0.2376, 0.8841], ["B", 0.0611, 0.4186, 0.277], ["Si", 0.7327, 0.6643, 0.9711], ["B", 0.5699, 0.514, 0.4796], ["Si", 0.6017, 0.9244, 0.4757], ["O", 0.9004, 0.3393, 0.4855], ["O", 0.2891, 0.313, 0.0746], ["O", 0.3897, 0.1194, 0.83], ["B", 0.3114, 0.867, 0.6117], ["Si", 0.5423, 0.4707, 0.2507], ["O", 0.317, 0.2784, 0.2954], ["B", 0.1935, 0.8757, 0.0855], ["O", 0.7763, 0.2149, 0.8798], ["O", 0.7778, 0.0025, 0.91], ["B", 0.5733, 0.0545, 0.0663], ["O", 0.8297, 0.1667, 0.4392], ["O", 0.665, 0.4705, 0.2293], ["O", 0.3254, 0.926, 0.5167], ["B", 0.4789, 0.134, 0.8977], ["Si", 0.1215, 0.074, 0.1481], ["O", 0.6522, 0.6239, 0.8694], ["B", 0.9733, 0.9674, 0.4718], ["O", 0.01, 0.04, 0.1994], ["O", 0.3425, 0.6554, 0.0453], ["Si", 0.0648, 0.509, 0.9586], ["O", 0.0469, 0.2139, 0.5866], ["O", 0.2619, 0.7618, 0.6286], ["O", 0.9863, 0.5218, 0.0568], ["O", 0.4849, 0.9495, 0.4308], ["Si", 0.9216, 0.6578, 0.5655], ["O", 0.1501, 0.9743, 0.0719], ["O", 0.6617, 0.271, 0.6991], ["O", 0.1592, 0.0414, 0.6067], ["B", 0.6223, 0.8162, 0.6747], ["O", 0.8667, 0.1313, 0.0651], ["Si", 0.3715, 0.6062, 0.1728], ["B", 0.3234, 0.8062, 0.2203], ["O", 0.2859, 0.7184, 0.8339], ["O", 0.9959, 0.3933, 0.6756], ["O", 0.3079, 0.4881, 0.1989], ["Si", 0.1788, 0.2816, 0.0039], ["O", 0.4473, 0.2384, 0.6785], ["O", 0.9992, 0.7347, 0.6462], ["O", 0.5361, 0.4729, 0.5798], ["O", 0.8246, 0.7162, 0.4972], ["Si", 0.1098, 0.1307, 0.5176]]}, "run_times": ["r²SCAN and HSE06 on the channel's crystal in our DFT code (8 atoms): 40 s on 16 vCPUs (AMD EPYC).", "melt, quench and vibrations of the glass with PET-MAD, 6 runs (121 atoms): 1,122 to 1,188 s each on 4 vCPUs (Intel Xeon).", "r²SCAN relaxation of the glass in our DFT code, 6 runs (121 atoms): 136 to 361 s each on 16 vCPUs (AMD EPYC, Intel Xeon).", "levels of the glass in our DFT code, once with HSE06 and twice with dielectric-dependent PBE0, 6 runs (121 atoms): 180 to 384 s each on 16 vCPUs (AMD EPYC, Intel Xeon).", "melt and quench of the insulator on the channel with PET-MAD, 10 runs (247 atoms): 1,205 to 1,570 s each on 16 vCPUs (AMD EPYC, Intel Xeon).", "r²SCAN relaxation of the stack in our DFT code, 10 runs (247 atoms): 220 to 600 s each on 16 vCPUs (AMD EPYC, Intel Xeon)."]}